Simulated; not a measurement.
{"formula": "Pb0.633Zn0.367Te", "space_group": "Fm-3m", "property": "random alloy", "of": {"alloy": "Pb1-xZnxTe", "x": 0.367}, "method": {"name": "r²SCAN+rVV10 on a special quasirandom cell of 60 atoms, at 0 K and without the entropy of mixing; the gap is HSE06's without spin–orbit coupling, from that cell's highest filled level to its lowest empty one", "program": "The DFT code, and icet 4.0 for the arrangement", "known_error": "In our tests on 150 semiconductors to which it gave 1 to 4 eV, HSE06 missed the measured gap by 0.3 eV on average, and was up to about 1 eV too narrow in ionic ones."}, "notes": ["The gap is that of one small arrangement, whose outermost levels may lie on a few atoms, so it can differ in a larger cell.", "Neither end member was found to have moments, and the cell was calculated without spin.", "Spin–orbit coupling is left out, which may narrow the gap.", "The distances are means over each shared site's 6 nearest atoms in the structure that is given, and leave out any bond that the cell has formed since.", "The formation energy is relative to fcc Pb, hcp Zn and trigonal Te.", "Our list of phases has no other structure of this formula, so none was compared."], "caution": "Some of these results are doubtful; see the notes after them.", "structure": {"cell": {"a": 6.392}, "sites": [[{"Pb": 0.633, "Zn": 0.367}, "4a", 0, 0, 0], ["Te", "4b", 0.5, 0.5, 0.5]], "relaxed_in": "r²SCAN+rVV10", "starting_structure": "one between the relaxed PbTe and ZnTe, both begun in the structure of PbTe, which is a measured one from the Crystallography Open Database"}, "values": {"band_gap_eV": 1.4, "mixing_energy_meV_per_atom": 16.0, "interaction_parameter_eV_per_shared_site": 0.138, "formation_energy_eV_per_atom": -0.38, "density_g_per_cm3": 7.21, "volume_Å3_per_atom": 32.59, "volume_above_vegards_law_percent": 9.5, "mean_lengths_of_the_given_structures_bonds_Å": {"Pb–Te": 3.26, "Zn–Te": 3.26}}, "ground_state": {"method": "r²SCAN+rVV10", "program": "dft", "energy_above_hull_meV_per_atom": 126}, "notes_on_the_results": {"notes": ["The cell didn't keep the structure that is given, since its atoms moved up to 1.5 Å from their sites, so its values are those of a distorted form.", "By a learned potential, ZnTe would distort in this structure and gain 155 meV per atom. Its energy and volume leave that out, while the alloy's cell was free to distort, so the mixing energy may be too low, and the departure from Vegard's law may be the distortion's.", "Among measured and predicted phases the hull is of PbTe (Fm-3m) and ZnTe (F-43m), and lies 110 meV per atom below the end members in this structure, from which the mixing energy is taken.", "The structure is the supercell's average, in PbTe's symmetry, and the atoms lie up to 1.51 Å from its sites. A learned potential took the relaxation's first steps, and DFT finished it."]}, "run_times": {"this_property": ["r²SCAN+rVV10 single point, 7 runs (2 atoms): from 5 s (5×5×5 k-mesh, spin-polarised) to 10 s (8×8×8 k-mesh) on 4 vCPUs, summing to 48 s.", "r²SCAN+rVV10 single point (60 atoms, 60 k-points): 4.8 min on 16 vCPUs (AMD EPYC).", "r²SCAN+rVV10 relaxation, 3 runs (2 atoms): from 10 s (12×12×12 k-mesh, 5 steps) to 13 s (17×17×17 k-mesh, 4 steps) on 4 vCPUs, summing to 34 s.", "r²SCAN+rVV10 relaxation (60 atoms, 3×3×3 k-mesh, 5 steps): 4.4 min on 16 vCPUs (AMD EPYC).", "r²SCAN+rVV10 single point with band energies, 3 runs (2 atoms): from 6 s (5×5×5 k-mesh, bands at 13 k-points) to 9 s (1,024 k-points, bands at 145 k-points) on 4 vCPUs, summing to 22 s.", "r²SCAN+rVV10 single point with band energies, 2 runs (60 atoms, 8 k-points): 3.8 min (bands at 65 k-points) and 4.6 min (bands at 50 k-points) on 16 vCPUs (AMD EPYC).", "r²SCAN+rVV10+SOC single point with band energies, 2 runs (2 atoms, 5×5×5 k-mesh): 5 s (with a search for the band edges over many further k-points) and 10 s (bands at 9 k-points) on 4 vCPUs (Intel Xeon).", "The learned potential PET-MAD, first guess at the structure, which DFT may not use (2 atoms): 14 s on 4 vCPUs (AMD EPYC).", "The learned potential PET-MAD, relaxations of the shaken end members, with the choice of their supercell (60 atoms): 3.0 min on 4 vCPUs (AMD EPYC).", "icet and the learned potential PET-MAD, search for a special quasirandom structure, and its relaxation to start DFT from (60 atoms): 80 s on 4 vCPUs (AMD EPYC).", "r²SCAN+rVV10 relaxation, unconverged (60 atoms, 3×3×3 k-mesh, 6 steps): 9.3 min on 16 vCPUs (AMD EPYC).", "HSE06 single point with band energies (60 atoms, 4 k-points, bands at 3 k-points): 6.9 min on 32 vCPUs (AMD EPYC).", "Together these used 11 vCPU-hours.", "Of these, the runs added for a random alloy's supercell (methods run: r²SCAN+rVV10, a learned potential, HSE06) used 11 vCPU-hours.", "A calculation may also rest on runs that weren't added for it.", "Its runs, timed or not, include those on its pure end members."]}}